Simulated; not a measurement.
{"formula": "Zr2(PO4)2(SeO4)", "space_group": "Cc", "property": "dielectric response", "method": {"name": "r²SCAN perturbation theory, at 0 K", "program": "dft"}, "notes": ["The indices and the reflectance, at normal incidence, hold well below the gap and above the vibrations, and the polarisability is by Clausius and Mossotti's relation. A single permittivity is a mean over directions, and the single index and the reflectance follow from the mean electronic permittivity. The principal indices are listed lowest first, and the birefringence is their spread.", "Tensors have x along a and y in the plane of a and b, and a Born tensor is that of the atom at its site's listed position, with a row for each direction of the field. An element's sites are numbered in the structure's order.", "The listed frequencies are harmonic, at Γ and transverse, with each degenerate set given once, and a negative one is imaginary. Stability away from Γ wasn't calculated.", "The remaining notes are on the crystal's structure and ground state.", "The gap in r²SCAN is typically 20 to 30% too narrow, by our tests."], "caution": "Some of these results are doubtful; see the notes after them.", "structure": {"cell": {"a": 15.538, "b": 9.019, "c": 9.275, "beta": 124.07}, "sites": [["Zr", "4a", 0, 0.2306, 0], ["Zr", "4a", 0.2155, 0.2543, 0.6441], ["P", "4a", 0.1124, 0.0274, 0.8272], ["P", "4a", 0.2472, 0.3933, 0.3257], ["Se", "4a", 0.4588, 0.0964, 0.8075], ["O", "4a", 0.0332, 0.068, 0.1702], ["O", "4a", 0.0485, 0.1234, 0.8715], ["O", "4a", 0.0617, 0.3231, 0.4692], ["O", "4a", 0.1473, 0.3209, 0.1747], ["O", "4a", 0.1702, 0.1279, 0.7764], ["O", "4a", 0.1859, 0.072, 0.4809], ["O", "4a", 0.2422, 0.4389, 0.7904], ["O", "4a", 0.2549, 0.368, 0.4967], ["O", "4a", 0.3447, 0.3296, 0.3446], ["O", "4a", 0.3646, 0.1668, 0.8156], ["O", "4a", 0.463, 0.0821, 0.3317], ["O", "4a", 0.4433, 0.127, 0.6218]], "relaxed_in": "r²SCAN", "starting_structure": "a guess, made by putting other elements into another crystal's structure, and relaxing or resizing it with learned potentials"}, "values": {"static_permittivity": null, "electronic_permittivity": 2.86, "ionic_permittivity": null, "refractive_index": 1.69, "principal_refractive_indices": [1.673, 1.7, 1.701], "birefringence": 0.028, "reflectance_below_the_gap": 0.066, "electronic_polarisability_Å3_per_formula_unit": 24.6, "static_permittivity_tensor": null, "electronic_permittivity_tensor": [[2.89, 0, -0.01], [0, 2.89, 0], [-0.01, 0, 2.8]], "born_charges_e": [{"site": "Zr1", "mean": 5.6, "tensor": [[5.78, -0.21, 0.29], [0.16, 5.51, -0.26], [-0.29, 0.19, 5.5]]}, {"site": "Zr2", "mean": 5.73, "tensor": [[5.69, 0.08, 0.2], [-0.29, 5.92, -0.09], [-0.3, -0.13, 5.58]]}, {"site": "P1", "mean": 4.6, "tensor": [[4.38, -0.04, -0.77], [0.04, 5.01, 0], [-1.02, 0.07, 4.41]]}, {"site": "P2", "mean": 4.52, "tensor": [[4.82, 0.38, 0.01], [0.3, 4.5, -0.49], [0.82, -1.13, 4.24]]}, {"site": "Se", "mean": 4.02, "tensor": [[4.26, 0.27, 0.06], [0.04, 4.02, -0.23], [0.74, -0.76, 3.77]]}, {"site": "O1", "mean": -2.1, "tensor": [[-1.13, -0.03, 0.09], [0.05, -2.55, 1.52], [0.07, 1.36, -2.64]]}, {"site": "O2", "mean": -2.31, "tensor": [[-3.04, 1.39, 1.07], [1.49, -2.19, -0.7], [1.43, -0.88, -1.7]]}, {"site": "O3", "mean": -1.83, "tensor": [[-1.98, 0.69, -1.24], [0.63, -1.29, 0.66], [-1.17, 0.59, -2.22]]}, {"site": "O4", "mean": -2.08, "tensor": [[-2.13, -0.76, -1.2], [-0.79, -1.66, -0.78], [-1.18, -0.63, -2.45]]}, {"site": "O5", "mean": -2.26, "tensor": [[-2.78, -1.39, 0.98], [-1.39, -2.32, 0.79], [1.17, 0.87, -1.69]]}, {"site": "O6", "mean": -2.05, "tensor": [[-1.18, -0.03, 0], [0.03, -2.59, -1.35], [0.08, -1.21, -2.38]]}, {"site": "O7", "mean": -2.27, "tensor": [[-1.22, 0.52, 0.18], [0.47, -3.87, -1.23], [0.11, -1.56, -1.71]]}, {"site": "O8", "mean": -2.09, "tensor": [[-2.31, -0.69, 1.24], [-0.61, -1.46, 0.75], [1.0, 0.77, -2.49]]}, {"site": "O9", "mean": -2.21, "tensor": [[-3.56, 0.81, -1.01], [0.8, -1.41, 0.39], [-1.29, 0.6, -1.65]]}, {"site": "O10", "mean": -1.85, "tensor": [[-2.88, 0.95, -0.84], [0.85, -1.3, 0.41], [-1.01, 0.6, -1.36]]}, {"site": "O11", "mean": -1.81, "tensor": [[-0.94, 0.3, 0.13], [0.29, -3.08, -1.05], [0.08, -1.1, -1.4]]}, {"site": "O12", "mean": -1.62, "tensor": [[-1.78, -0.58, 0.82], [-0.51, -1.24, 0.52], [0.77, 0.62, -1.83]]}], "infrared_active_frequencies_cm-1": [-22, 63, 66, 77, 78, 98, 104, 106, 107, 110, 118, 121, 125, 128, 129, 148, 149, 151, 152, 171, 171, 180, 185, 199, 212, 216, 218, 222, 224, 230, 231, 238, 251, 256, 260, 264, 268, 268, 274, 286, 292, 307, 314, 321, 322, 326, 349, 349, 355, 373, 378, 382, 397, 401, 402, 406, 413, 421, 421, 428, 432, 475, 495, 550, 568, 569, 572, 578, 580, 595, 595, 612, 623, 639, 640, 878, 902, 912, 921, 927, 930, 965, 972, 975, 979, 986, 992, 994, 997, 1006, 1017, 1042, 1048, 1049, 1080, 1093, 1161, 1174, 1188], "permittivity_that_each_adds": null, "other_optical_frequencies_cm-1": [], "highest_polar_longitudinal_frequency_cm-1": 1202}, "ground_state": {"method": "r²SCAN", "program": "dft", "energy_above_hull_meV_per_atom": 0, "magnetic_order": "none"}, "notes_on_the_results": {"notes": ["The static permittivity is too unsure to count as a result. A polar vibration, at 22i cm⁻¹, is too near zero to tell whether the crystal would distort, since for such a vibration a real frequency under 32 cm⁻¹ can't be told from an imaginary one. From the electrons and the real vibrations alone, the static permittivity would be 8.33 along b, and from 8.17 to 8.75 in the plane of a and c, with a mean of 8.42.", "The lowest optical vibration's kinetic energy is 97% O, and the highest one's 67% O and 32% P.", "By site, the lowest vibration's kinetic energy is 25% O11, 23% O3 and 16% O10."], "on_the_method": {"known_error": "In our tests against measurements, in r²SCAN, electronic permittivities under 5, in transition metals' compounds, were typically 10% off (4 crystals)."}}, "run_times": {"this_property": ["r²SCAN DFPT Γ-point phonons, permittivity and Born charges with their ground state (34 atoms, 16 k-points, further k-points of its own for the field's response): 3.1 min on 16 vCPUs (Intel Xeon)."]}}